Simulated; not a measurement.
{"formula": "C12H24Cl2N4NiO18Sr2", "space_group": "P-1", "property": "effective masses", "method": {"name": "r²SCAN+U+rVV10 without spin–orbit coupling or phonons, as the bare bands' conductivity masses, averaged over each edge's carriers at 300 K", "program": "The DFT code and BoltzTraP2 26.3.1"}, "notes": ["A carrier's mass is the harmonic mean over directions.", "The distance to the next band is the least at one k-point, among the states within 0.1 eV of the edge.", "A density-of-states mass is that of one band with both spins which would hold as many carriers.", "The moments are held in their order, which a real crystal may have lost at 300 K. Another order, even of nearly the same energy, can halve or double a heavy mass.", "Values are capped at 50 mₑ. A heavier mass is only rough, and the interpolation's noise can make it far too light.", "These masses can depend strongly on the U, and with the same U two codes differed by a quarter in one of our tests. Real carriers in such a crystal may hop as small polarons, which are left out.", "Coordinates of k are in the reciprocal axes of the conventional cell.", "The remaining notes are on the crystal's structure and ground state.", "In our tests on oxides of divalent Mn or Ni, the gap in r²SCAN with a U was mostly too narrow, by up to 1.8 eV.", "r²SCAN+U+rVV10 can choose the wrong magnetic order, or give one to a crystal that really has none."], "caution": "Some of these results are doubtful; see the notes after them.", "structure": {"cell": {"a": 6.395, "b": 7.337, "c": 13.79, "alpha": 96.85, "beta": 95.94, "gamma": 94.73}, "sites": [["Sr", "2i", 0.2699, 0.1514, 0.5903], ["Ni", "1a", 0, 0, 0], ["C", "2i", 0.0044, 0.0102, 0.2071], ["C", "2i", 0.2161, 0.1014, 0.1917], ["C", "2i", 0.344, 0.1746, 0.3756], ["C", "2i", 0.3641, 0.1858, 0.2686], ["C", "2i", 0.4315, 0.1979, 0.0804], ["C", "2i", 0.4282, 0.7101, 0.8423], ["O", "2i", 0.0325, 0.0036, 0.7075], ["O", "2i", 0.1048, 0.7384, 0.9939], ["O", "2i", 0.11, 0.82, 0.5105], ["O", "2i", 0.1223, 0.0421, 0.8709], ["O", "2i", 0.1488, 0.4867, 0.6305], ["O", "2i", 0.2776, 0.3084, 0.4252], ["O", "2i", 0.3689, 0.6482, 0.3931], ["O", "2i", 0.4063, 0.0359, 0.4093], ["O", "2i", 0.4247, 0.2229, 0.775], ["N", "2i", 0.2538, 0.1073, 0.0985], ["N", "2i", 0.4613, 0.7176, 0.7493], ["H", "2i", 0.0243, 0.649, 0.9421], ["H", "2i", 0.0683, 0.7239, 0.5495], ["H", "2i", 0.0947, 0.6852, 0.0557], ["H", "2i", 0.0476, 0.4838, 0.6784], ["H", "2i", 0.2094, 0.7648, 0.468], ["H", "2i", 0.2683, 0.5703, 0.6664], ["H", "2i", 0.3012, 0.6518, 0.327], ["H", "2i", 0.2877, 0.6278, 0.8551], ["H", "2i", 0.338, 0.518, 0.4045], ["H", "2i", 0.3353, 0.1739, 0.8209], ["H", "2i", 0.4599, 0.1991, 0.0044], ["H", "2i", 0.4512, 0.7059, 0.189], ["Cl", "2i", 0.1141, 0.5505, 0.179]], "relaxed_in": "r²SCAN+U+rVV10 (U = 2.4 eV on Ni)", "starting_structure": "a measured one from the Crystallography Open Database"}, "values": {"electron_mass_mₑ": 32, "electron_masses_by_direction_mₑ": {"at 6° from a": 13, "at 2° from b": "over 50", "normal to the ab plane": "over 50"}, "electron_mass_within_layers_mₑ": 25, "electron_density_of_states_mass_mₑ": 9.2, "effective_density_of_conduction_states_at_300_K_per_cm3": 7e+20, "conduction_bottom_at": "zone-boundary point k = (0, 0.5, 0)", "distance_to_the_next_conduction_band_of_its_spin_eV": 0.02, "distance_to_the_conduction_bottom_of_the_other_spin_eV": 0.02, "hole_mass_mₑ": 15, "hole_masses_by_direction_mₑ": {"at 8° from the normal to the ab plane": 5.8, "at 4° from a": 31, "normal to the ac plane": "over 50"}, "hole_mass_within_layers_mₑ": 9.7, "hole_density_of_states_mass_mₑ": 6.5, "effective_density_of_valence_states_at_300_K_per_cm3": 4.2e+20, "valence_top_at": "zone-boundary point k = (0, 0.5, −0.5)", "distance_to_the_next_valence_band_of_its_spin_eV": 0.39, "distance_to_the_valence_top_of_the_other_spin_eV": 0.43}, "ground_state": {"method": "r²SCAN+U+rVV10", "program": "dft", "energy_above_hull_meV_per_atom": 127, "magnetic_order": "ferromagnetic", "kind_of_order_is_decided_in_this_method": false}, "notes_on_the_results": {"notes": ["The conduction band comes within 0.02 eV of its bottom at the zone-boundary point k = (0, 0.5, −0.5) too.", "Electrons, whose edge lies at the zone-boundary point k = (0, 0.5, 0): 12.6 mₑ at 6° from a, 93 at 2° from b and 460 normal to the ab plane, with a harmonic mean of 32.5. Within the layers the mass runs from 12.7 mₑ along a to 420 at 7° from c, with a harmonic mean of 24.7, or 20.3 with the heavier counted as 50. Their band comes within 0.02 eV of that edge at the zone-boundary point k = (0, 0.5, −0.5), where the gap counts as direct. Their density-of-states mass, that of one band with both spins which would hold as many carriers as all their valleys do, is 9.21 mₑ. At the edge's own wavevector, the next band of its spin lies 0.16 eV higher. Among the states within 0.1 eV of the edge, that vertical distance falls to about 0.02 eV. The other spin's edge lies about 0.02 eV higher.", "Holes, whose edge lies at the zone-boundary point k = (0, 0.5, −0.5): 5.76 mₑ at 8° from the normal to the ab plane, 31.4 at 4° from a and 770 normal to the ac plane, with a harmonic mean of 14.5. Within the layers the mass runs from 5.76 mₑ at 8° from the normal to the ab plane to 31.4 at 4° from a, with a harmonic mean of 9.74. Their density-of-states mass, that of one band with both spins which would hold as many carriers as all their valleys do, is 6.55 mₑ. At the edge's own wavevector, the next band of its spin lies 0.44 eV lower. Among the states within 0.1 eV of the edge, that vertical distance falls to about 0.39 eV. The other spin's edge lies about 0.43 eV lower.", "The remaining notes are on the crystal's structure and ground state.", "Its volume ends 7% smaller than in the measured structure from which it began. The calculation leaves out thermal and zero-point expansion.", "The magnetic order is undecided, since the lowest states are too close to rank with confidence."], "on_the_method": {"known_error": "We have no test on magnets or on bands as narrow as its electrons' and holes', whose masses depend strongly on the functional and the U, and whose real carriers often hop as small polarons."}}, "run_times": {"this_property": ["r²SCAN+U+rVV10 single point with band energies, 4 runs (63 atoms, 72 k-points, spin-polarised): from 68 s (bands at 51 k-points) to 9.0 min (bands at 320 k-points) on 16 vCPUs, summing to 18 min.", "BoltzTraP2, band interpolation and Boltzmann transport (63 atoms, 8 bands, 185 irreducible k-points): 3 s on 4 vCPUs (AMD EPYC).", "Together these used 4.7 vCPU-hours."]}}